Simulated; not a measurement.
{"formula": "Mn7F16", "space_group": "R-3", "property": "band gap and magnetic moments under pressure", "method": {"name": "r²SCAN+U (U = 1.7 eV on Mn), from cells of slightly less and more volume with the shape and atoms relaxed, at 0 K", "program": "dft", "known_error": "In our tests of r²SCAN on nine mostly stiff crystals without moments, the gap's dE/d ln V was on average 1.0 eV from the measured one and its dE/dP 7 meV per GPa, though a soft crystal's error per GPa can be many times that, and those tests say nothing of a magnet's slopes."}, "notes": ["The remaining notes are on the crystal's structure and ground state.", "In our tests on five chlorides and bromides, the gap in r²SCAN with a U was up to 1.5 eV too narrow. We have tested no fluoride, whose gap may be several eV too narrow.", "r²SCAN+U can choose the wrong magnetic order, or give one to a crystal that really has none."], "values": {"gap_slope_with_pressure_meV_per_GPa": 21.3, "gap_slope_with_log_volume_eV": -1.49, "least_direct_gap_slope_with_log_volume_eV": -1.52, "log_moment_slope_with_log_volume": 0.05, "hydrostatic_bulk_modulus_GPa": 70.1}, "structure": {"cell": {"a": 6.472, "c": 25.952}, "sites": [["Mn", "3a", 0, 0, 0], ["Mn", "18f", 0.0033, 0.3665, 0.887], ["F", "6c", 0, 0, 0.2366], ["F", "6c", 0, 0, 0.4289], ["F", "18f", 0.0173, 0.2798, 0.1379], ["F", "18f", 0.009, 0.2365, 0.9582]], "relaxed_in": "r²SCAN+U (U = 1.7 eV on Mn)", "starting_structure": "a calculated one from the Materials Project"}, "ground_state": {"method": "r²SCAN+U", "program": "dft", "energy_above_hull_meV_per_atom": 30, "band_gap_eV": 1.18, "magnetic_order": "antiferromagnetic"}, "notes_on_the_results": {"notes": ["With 2% less and more volume (steps of 0.02 in ln V), and the shape and atoms relaxed, in the same magnetic order, the pressure changes by +1.45 and −1.35 GPa, which is a bulk modulus of 70.1 GPa. Each 1% of volume changes a by 0.35% and c by 0.30%.", "The r²SCAN+U gap changes by +32 meV when squeezed and by −28 meV when stretched, so dE/d ln V is −1.49 eV and dE/dP is 21.3 meV per GPa.", "The least direct gap changes by +32 meV when squeezed and by −28 meV when stretched, so its dE/d ln V is −1.52 eV and its dE/dP is 21.7 meV per GPa.", "The integral of the spin density's size, which is 1.43 μB per atom, changes by −0.11% when squeezed and by +0.11% when stretched, so d ln m/d ln V is 0.05."]}, "run_times": {"this_property": ["r²SCAN+U relaxation in a fixed cell, 9 runs (46 atoms, 60 k-points, spin-polarised): from 36 s (2 steps) to 4.7 min (5 steps) on 16 vCPUs, summing to 23 min.", "r²SCAN+U single point with band energies, 3 runs (46 atoms, 60 k-points, bands at 51 k-points, spin-polarised): 94 s to 2.2 min each on 16 vCPUs (Intel Xeon), summing to 5.7 min.", "Together these used 7.7 vCPU-hours."]}}